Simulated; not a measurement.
{"title": "Li dissolved in ScAl", "series": ["Guests in ScAl, on the Al site", "Guests in ScAl, on the Sc site", "Li in intermetallic compounds, on a host atom's site"], "method": "Plane-wave PAW DFT in our DFT code, in a neutral periodic cell of the ideal crystal, of fixed size, at 0 K, with no zero-point energy or spin–orbit coupling. The learned potential PET-OMat-S 1.0 proposed starting structures, and gives none of the values. r²SCAN relaxed them with quicker settings: a 2×2×2 k-mesh, a smearing of 0.2 eV, coarser grids, larger cores for a host's late metals, and plane waves that fade out around 390 eV. r²SCAN's energies are single points at those structures, on a 5×5×5 mesh (interpolated from a coarser one) with that cutoff at 390 eV and a search for lower electronic and magnetic states, and are extrapolated from a smearing of 0.1 eV to none. PBEsol, RPBE and optB86b-vdW gave single points on the coarse mesh, with spin only where r²SCAN has moments and with those structures stretched to each one's own lattice, and take r²SCAN's correction for the mesh.", "definitions": "A solution energy is that of putting one guest atom in the crystal, and is positive where that costs energy. The guest comes from body-centred cubic Li. A removed host atom goes to a reservoir at either of two limits. Each is where the host meets that pure element (hexagonal close-packed Sc; face-centred cubic Al) or, if that comes first, where the other element's vacancies cost nothing. Each method has its own limits, which are named as in r²SCAN. These are outer bounds, which ignore antisites, the host's other compounds and any that the guest would form. A relaxation volume is by how much the defect would swell a free crystal, from the cell's pressure. The strain energy is roughly what that swelling would take off the solution energy, and hasn't been taken off. A route's highest saddle includes the making of any vacancy, and so is its activation energy in equilibrium, along its easiest direction. Routes and sites that aren't listed aren't compared, and may be lower.", "known_errors": "These solution energies haven't been checked against measurements. In compounds, activation energies were on average 51% off the measured ones, and 9 of 10 were too high. That misses our mark for the values. In tests, a final mesh 1.6 times as dense moved 9 solution energies by 0.03 eV on average (0.9% of their size, and 0.06 eV at most). Cells of twice the size moved 15 solution energies by 0.05 eV on average (1.4% of their size, and 0.19 eV at most). VASP in our DFT code's place moved 9 solution energies by 0.01 eV on average (0.3% of their size, and 0.03 eV at most).", "doubts": ["Some of these results are doubtful; see the notes after them."], "host": {"name": "ScAl", "structure": "CsCl type", "space_group": "Pm-3m (221)", "r²SCAN lattice constants, Å": [3.371, 3.371, 3.371], "r²SCAN bulk modulus, GPa": 81, "supercell": "108 sites, at least 14.3 Å from their images", "formation energy, eV per atom": {"r²SCAN": -0.49, "PBEsol": -0.47, "RPBE": -0.43, "optB86b-vdW": -0.48}, "r²SCAN mean Bader charges, e": {"Sc": 1.28, "Al": -1.28}, "r²SCAN chemical potentials, in eV from the pure elements'": {"Sc-rich": {"Sc": 0.0, "Al": -0.98}, "Al-rich": {"Sc": -0.98, "Al": 0.0}}}, "sites": {"on the Sc site": {"solution energy, eV": {"against pure Sc": {"r²SCAN": 0.56, "PBEsol": 0.53, "RPBE": 0.44, "optB86b-vdW": 0.49}, "Sc-rich": {"r²SCAN": 0.56, "PBEsol": 0.53, "RPBE": 0.44, "optB86b-vdW": 0.49}, "Al-rich": {"r²SCAN": -0.42, "PBEsol": -0.4, "RPBE": -0.43, "optB86b-vdW": -0.47}}, "agreement": "r²SCAN, PBEsol, RPBE and optB86b-vdW put its value against pure Sc from 0.44 to 0.56 eV, a spread of 21% of r²SCAN's value.", "in r²SCAN": {"guest's nearest atoms' distances, Å": {"Al": [2.78, 2.78, 2.78, 2.78, 2.78, 2.78, 2.78, 2.78], "Sc": [3.39, 3.39, 3.39, 3.39, 3.39, 3.4]}, "guest's Bader charge, e": 0.84, "guest's Bader volume, Å³": 3.4, "guest's moment, μB": 0.0, "relaxation volume, Å³": -5.8, "those distances in the perfect crystal, Å": {"Al": [2.92, 2.92, 2.92, 2.92, 2.92, 2.92, 2.92, 2.92], "Sc": [3.37, 3.37, 3.37, 3.37, 3.37, 3.37]}, "guest's distance from the site, Å": 0.0, "largest move of a host atom, Å": 0.14, "strain energy of the fixed cell, eV": 0.0, "atoms around the guest (x y z from it, Å)": "Al -1.60 -1.61 -1.61; Al -1.60 1.61 -1.60; Al -1.61 -1.61 1.60; Al -1.61 1.61 1.60; Al 1.60 -1.61 -1.61; Al 1.60 1.61 -1.61; Al 1.61 -1.61 1.61; Al 1.61 1.61 1.61; Sc 0.00 0.00 3.39; Sc 0.00 0.00 -3.39; Sc 3.39 0.00 0.00; Sc -3.39 0.00 0.00; Sc 0.00 -3.39 0.00; Sc 0.00 3.40 0.00"}}, "on the Al site": {"solution energy, eV": {"against pure Al": {"r²SCAN": 0.52, "PBEsol": 0.57, "RPBE": 0.41, "optB86b-vdW": 0.54}, "Sc-rich": {"r²SCAN": -0.47, "PBEsol": -0.37, "RPBE": -0.45, "optB86b-vdW": -0.41}, "Al-rich": {"r²SCAN": 0.52, "PBEsol": 0.57, "RPBE": 0.41, "optB86b-vdW": 0.54}}, "agreement": "r²SCAN, PBEsol, RPBE and optB86b-vdW put its value against pure Al from 0.41 to 0.57 eV, a spread of 31% of r²SCAN's value.", "in r²SCAN": {"guest's nearest atoms' distances, Å": {"Sc": [2.9, 2.9, 2.9, 2.9, 2.9, 2.9, 2.9, 2.91], "Al": [3.33, 3.33, 3.33, 3.33, 3.33, 3.33]}, "guest's Bader charge, e": 0.82, "guest's Bader volume, Å³": 3.5, "guest's moment, μB": 0.0, "relaxation volume, Å³": 2.1, "those distances in the perfect crystal, Å": {"Sc": [2.92, 2.92, 2.92, 2.92, 2.92, 2.92, 2.92, 2.92], "Al": [3.37, 3.37, 3.37, 3.37, 3.37, 3.37]}, "guest's distance from the site, Å": 0.0, "largest move of a host atom, Å": 0.04, "strain energy of the fixed cell, eV": 0.0, "atoms around the guest (x y z from it, Å)": "Sc -1.68 -1.68 -1.68; Sc -1.68 1.68 1.68; Sc 1.68 1.68 -1.68; Sc 1.68 -1.68 1.68; Sc -1.68 1.68 -1.68; Sc -1.68 -1.68 1.68; Sc 1.68 -1.68 -1.68; Sc 1.68 1.68 1.68; Al 0.00 0.00 -3.33; Al 0.00 0.00 3.33; Al -3.33 0.00 0.00; Al 0.00 -3.33 0.00; Al 0.00 3.33 0.00; Al 3.33 0.00 0.00"}}}, "compared": {"Sc-rich": {"lowest of these sites": {"r²SCAN": "Al site", "PBEsol": "Al site", "RPBE": "Al site", "optB86b-vdW": "Al site"}, "each route's highest saddle over the guest on its lowest site, eV": {"by Sc vacancies": {"r²SCAN": 4.01, "PBEsol": 3.93, "RPBE": 3.42, "optB86b-vdW": 3.69}, "by Al vacancies": {"PBEsol": 3.38, "RPBE": 2.99, "optB86b-vdW": 3.2}}, "lowest of these routes": {"r²SCAN": "by Al vacancies", "PBEsol": "by Al vacancies", "RPBE": "by Al vacancies", "optB86b-vdW": "by Al vacancies"}}, "Al-rich": {"lowest of these sites": {"r²SCAN": "Sc site", "PBEsol": "Sc site", "RPBE": "Sc site", "optB86b-vdW": "Sc site"}, "each route's highest saddle over the guest on its lowest site, eV": {"by Sc vacancies": {"r²SCAN": 1.99, "PBEsol": 2.1, "RPBE": 1.67, "optB86b-vdW": 1.84}, "by Al vacancies": {"PBEsol": 5.28, "RPBE": 4.69, "optB86b-vdW": 5.16}}, "lowest of these routes": {"r²SCAN": "by Sc vacancies", "PBEsol": "by Sc vacancies", "RPBE": "by Sc vacancies", "optB86b-vdW": "by Sc vacancies"}}}, "notes_on_the_results": {"doubts": ["The route by Sc vacancies has doubts, which its own record lists.", "The route by Al vacancies has doubts, which its own record lists."]}, "run_times": ["r²SCAN relaxation of the perfect supercell, in our DFT code (108 atoms): 83 s on 16 vCPUs (AMD EPYC).", "r²SCAN single points at the full cutoff, on the fine mesh with a search for lower electronic states, and on the coarse mesh, in our DFT code, 3 runs (108 atoms): 26 to 35 s each on one H100.", "single points in PBEsol, RPBE, optB86b-vdW, in our DFT code, 3 runs (108 atoms): 9 to 13 s each on one H100.", "relaxations of a reference crystal or molecule in each functional, in our DFT code, 8 runs (1 to 2 atoms): 5 to 22 s each on 8 vCPUs (AMD EPYC, Intel Xeon).", "a search for single sites' forms with the learned potential PET-OMat-S 1.0, which only proposes structures, 2 runs (108 atoms): 36 to 44 s each on 4 vCPUs (AMD EPYC).", "r²SCAN relaxations of one site, in our DFT code, 2 runs (108 atoms): 57 to 62 s each on 8 vCPUs (AMD EPYC)."]}